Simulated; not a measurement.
{"formula": "MnSbO4", "space_group": "I4_1md", "property": "magnetic ground state among collinear orders", "method": {"name": "r²SCAN+U (U = 1.7 eV on Mn)", "program": "dft", "known_error": "On oxides and halides with a U in our tests, it told rightly whether a magnet has a net moment or is an antiferromagnet in 158 of 184, missed measured ordered moments by 0.3 μB on average, and gave an order to 10 of 11 that really have none. Its competing phases and elements may have used any of our builds. Put on one zero, their energies agreed within 0.13 meV per atom in nine of ten, but about one magnetic run in fifty ended in another state."}, "notes": ["The moments are spins alone, and a site's is that within a sphere whose radius is about 0.4 of its atom's shortest bond.", "A label such as O2 counts that element's sites, in the structure's order.", "The values with spin–orbit coupling rest on a further run, with no atom moved and the spins started along c. All the others leave it out.", "In our tests on oxides, the gap in r²SCAN with a U missed measured ones by 0.5 eV on average, and was about as often too wide as too narrow."], "caution": "Some of these results are doubtful; see the notes after them.", "values": {"magnetic_order": "ferromagnetic", "kind_of_order_is_decided_in_this_method": true, "net_moment_μB_per_formula_unit": 4.0, "magnetisation_T": 0.71, "site_moments_μB": {"Mn": 3.38, "O2": [0.04, 0.01]}, "with_spin_orbit": {"sizes_of_spin_moments_μB": {"Mn": 3.38}, "net_spin_moment_μB_per_formula_unit": 4.0}, "without_it_on_the_same_k_points": {"sizes_of_spin_moments_μB": {"Mn": 3.38}, "net_spin_moment_μB_per_formula_unit": 4.0}, "list_of_orders_from_another_structure_or_filling": [{"order": "parallel spins", "energy_meV_per_magnetic_atom": 0}, {"order": "spins opposed in 1/4 of the Mn–Mn pairs at 3.59 Å, half at 5.55 Å and 3/4 at 7.38 Å", "energy_meV_per_magnetic_atom": 8.7}, {"order": "spins opposed in 1/4 of the Mn–Mn pairs at 3.59 Å, half at 5.55 Å and half at 7.38 Å", "energy_meV_per_magnetic_atom": 10.1}, {"order": "spins opposed in half of the Mn–Mn pairs at 3.59 Å, half at 5.55 Å and half at 7.38 Å", "energy_meV_per_magnetic_atom": 18.7}, {"order": "spins opposed in all of the Mn–Mn pairs at 3.59 Å, none at 5.55 Å and all at 7.38 Å", "energy_meV_per_magnetic_atom": 50}]}, "structure": {"cell": {"a": 6.464, "c": 6.311}, "sites": [["Mn", "4a", 0, 0, 0], ["Sb", "4a", 0, 0, 0.4839], ["O", "8b", 0, 0.202, 0.2487], ["O", "8b", 0, 0.1926, 0.7307]], "relaxed_in": "r²SCAN+U (U = 1.7 eV on Mn)", "starting_structure": "a calculated one from the Alexandria database"}, "ground_state": {"method": "r²SCAN+U", "program": "dft", "energy_above_hull_meV_per_atom": 12}, "notes_on_the_results": {"notes": ["By their coarse meshes of k-points, the list's energies can be several meV off.", "The runs in the list of orders had another structure, spin state or filling of the orbitals than the ground state, so their energies don't measure the coupling of its spins.", "The crystal lies 12 meV per atom above another structure of this formula, one built by analogy with a form of CrSbO₄, in space group Cmmm.", "This is the lowest state found from seven collinear starts. The list's distances and energies, per Mn, are from rougher runs with fewer k-points, on the structure to which parallel spins first relaxed. With the two compared states relaxed and with the full k-points, the best other state lies 6.5 meV per Mn higher. The gap depends on the magnetic order: on the k-points of the final runs in r²SCAN+U, an order with opposed spins at +6.5 meV per Mn has a gap about 0.4 eV wider than the given order's. The list leaves out further states.", "Parallel spins end 5.6 meV per Mn lower from a later start than from their first one, which may come from another structure, other moments or another filling of the orbitals.", "A distortion to a lower symmetry strains the crystal by up to 1.5% and shifts atoms by up to 0.04 Å, which is averaged out in the structure that is given. Before that averaging, Mn has 6 O at 1.90 to 2.15 Å.", "The electrons with a U may settle in several states, and this is the lowest that a search found in this cell.", "r²SCAN+U can leave a compound of trivalent Mn without a gap, and in another magnetic order, where the real one is an insulating antiferromagnet.", "The search for its ground state included starts in which octahedra of Mn had been given a Jahn–Teller distortion, and the lowest state came from those. Other distortions weren't searched for, so the crystal may be unstable against one.", "Only some of the orders were run again on the ground state's own structure, so another may lie closer.", "Its competing phases had fewer starts in their searches, so one with Mn may have a lower state too, which would raise the energy above the hull."]}}